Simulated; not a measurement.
{"formula": "C14H11Br2N", "space_group": "P2_1", "property": "band gap under pressure", "method": {"name": "r²SCAN+rVV10, from cells of slightly less and more volume with the shape and atoms relaxed, at 0 K", "program": "dft", "known_error": "In our tests of r²SCAN on nine mostly stiff crystals without moments, the gap's dE/d ln V was on average 1.0 eV from the measured one and its dE/dP 7 meV per GPa, though a soft crystal's error per GPa can be many times that."}, "notes": ["Its molecules, chains or layers are only weakly bound to one another, so the modulus, and any slope per GPa, is rough.", "The remaining notes are on the crystal's structure and ground state.", "In a crystal of molecules, the gap in r²SCAN+rVV10 was typically 35 to 45% narrower than by G₀W₀ in our tests."], "caution": "Some of these results are doubtful; see the notes after them.", "structure": {"cell": {"a": 4.049, "b": 10.912, "c": 13.451, "beta": 95.21}, "sites": [["C", "2a", -0.0024, 0, 0.2672], ["C", "2a", 0.0396, 0.7743, 0.583], ["C", "2a", 0.0581, 0.346, 0.8574], ["C", "2a", 0.0716, 0.6843, 0.6565], ["C", "2a", 0.0753, 0.8824, 0.2361], ["C", "2a", 0.0842, 0.0684, 0.3571], ["C", "2a", 0.1412, 0.2457, 0.5067], ["C", "2a", 0.2086, 0.5774, 0.7964], ["C", "2a", 0.2651, 0.4211, 0.9198], ["C", "2a", 0.2607, 0.89, 0.8356], ["C", "2a", 0.27, 0.0415, 0.4469], ["C", "2a", 0.2902, 0.1306, 0.5203], ["C", "2a", 0.3434, 0.5383, 0.8899], ["C", "2a", 0.4518, 0.7895, 0.7874], ["H", "2a", 0.0679, 0.9283, 0.7826], ["H", "2a", 0.1534, 0.8637, 0.5943], ["H", "2a", 0.147, 0.8559, 0.9008], ["H", "2a", 0.164, 0.3121, 0.5668], ["H", "2a", 0.2373, 0.8223, 0.2824], ["H", "2a", 0.3679, 0.3866, 0.9914], ["H", "2a", 0.3928, 0.9538, 0.4591], ["H", "2a", 0.3541, 0.2516, 0.1597], ["H", "2a", 0.4272, 0.9654, 0.8591], ["H", "2a", 0.4256, 0.3267, 0.2751], ["H", "2a", 0.507, 0.5956, 0.9382], ["N", "2a", 0.2464, 0.6881, 0.7492], ["Br", "2a", 0.0517, 0.6891, 0.0927], ["Br", "2a", 0.4765, 0.5957, 0.3535]], "relaxed_in": "r²SCAN+rVV10", "starting_structure": "a measured one from the Crystallography Open Database"}, "values": {"gap_slope_with_pressure_meV_per_GPa": -38.3, "gap_slope_with_log_volume_eV": 0.43, "least_direct_gap_slope_with_log_volume_eV": 0.38, "hydrostatic_bulk_modulus_GPa": 11.2}, "ground_state": {"method": "r²SCAN+rVV10", "program": "dft", "energy_above_hull_meV_per_atom": 201, "band_gap_eV": 2.86, "magnetic_order": "none"}, "notes_on_the_results": {"notes": ["With 2% less and more volume (steps of 0.02 in ln V), and the shape and atoms relaxed, the pressure changes by +0.24 and −0.21 GPa, which is a bulk modulus of 11.2 GPa. Each 1% of volume changes a by 0.58%, b by 0.09% and c by 0.35%, and the angles too.", "The r²SCAN+rVV10 gap changes by −9 meV when squeezed and by +9 meV when stretched, so dE/d ln V is 0.43 eV and dE/dP is −38.3 meV per GPa.", "The least direct gap changes by −8 meV when squeezed and by +7 meV when stretched, so its dE/d ln V is 0.38 eV and its dE/dP is −34.0 meV per GPa.", "A slope of under 1 eV in the volume is within the method's error, so even its sign is unsure.", "The remaining notes are on the crystal's structure and ground state.", "Its volume ends 7% smaller than in the measured structure from which it began. The calculation leaves out thermal and zero-point expansion."]}, "run_times": {"this_property": ["r²SCAN+rVV10 relaxation in a fixed cell, 9 runs (56 atoms, 72 k-points): from 43 s (1 step) to 2.5 min (7 steps) on 16 vCPUs (Intel Xeon), summing to 13 min.", "r²SCAN+rVV10 single point with band energies, 3 runs (56 atoms, 20 k-points, bands at 43 k-points): 27 to 37 s each on 16 vCPUs (Intel Xeon), summing to 97 s.", "Together these used 4.0 vCPU-hours."]}}